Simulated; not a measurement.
{"formula": "K2NiTiS4", "space_group": "C2/c", "property": "magnetic ground state among collinear orders", "method": {"name": "r²SCAN+rVV10", "program": "dft", "known_error": "On insulators without a U in our tests, it told rightly whether a magnet has a net moment or is an antiferromagnet in 124 of 135, missed measured ordered moments by 0.4 μB on average, and gave an order to 9 of 22 that really have none. Its competing phases and elements may have used any of our builds. Put on one zero, their energies agreed within 0.13 meV per atom in nine of ten, but about one magnetic run in fifty ended in another state."}, "notes": ["The moments are spins alone, and a site's is that within a sphere whose radius is about 0.4 of its atom's shortest bond.", "A label such as S2 counts that element's sites, in the structure's order.", "Without a U, the gap in r²SCAN+rVV10 of a compound with moments on an open d shell can be several times too narrow."], "caution": "Some of these results are doubtful; see the notes after them.", "values": {"magnetic_order": "antiferromagnetic", "kind_of_order_is_decided_in_this_method": true, "net_moment_μB_per_formula_unit": 0.0, "site_moments_μB": {"Ni": [1.29, -1.29], "S2": [0.08, -0.08], "S1": [0.08, -0.08]}, "list_of_orders_from_another_structure_or_filling": [{"order": "the ground state's order (spins opposed in all of the Ni–Ni pairs at 5.58 Å, 1/4 at 6.67 Å and half at 6.95 Å)", "energy_meV_per_magnetic_atom": -17.5}, {"order": "spins opposed in all of the Ni–Ni pairs at 5.58 Å, 3/4 at 6.67 Å and half at 6.95 Å", "energy_meV_per_magnetic_atom": -14.9}, {"order": "spins opposed in none of the Ni–Ni pairs at 5.58 Å, half at 6.67 Å and all at 6.95 Å", "energy_meV_per_magnetic_atom": -0.2}, {"order": "parallel spins", "energy_meV_per_magnetic_atom": 0}]}, "structure": {"cell": {"a": 5.574, "b": 22.778, "c": 6.954, "beta": 113.32}, "sites": [["K", "4e", 0, 0.0529, 0.25], ["K", "4e", 0, 0.6957, 0.25], ["Ni", "4e", 0, 0.3695, 0.25], ["Ti", "4e", 0, 0.8753, 0.25], ["S", "8f", 0.1407, 0.1798, 0.5466], ["S", "8f", 0.1466, 0.4284, 0.0555]], "relaxed_in": "r²SCAN+rVV10", "starting_structure": "a calculated one from the Alexandria database"}, "ground_state": {"method": "r²SCAN+rVV10", "program": "dft", "energy_above_hull_meV_per_atom": 50}, "notes_on_the_results": {"notes": ["By their coarse meshes of k-points, the list's energies can be several meV off.", "The runs in the list of orders had another structure, spin state or filling of the orbitals than the ground state, so their energies don't measure the coupling of its spins.", "The crystal's relaxation began in space group Fddd with 16 atoms in the primitive cell, and didn't keep that symmetry.", "Spins are opposed in all of the Ni–Ni pairs at 5.57 Å and in half at 6.47 Å. The spins form (1 −1 0) layers 1.3 to 3.7 Å apart, two up and two down.", "This is the lowest state found from seven collinear starts. The list's distances and energies, per Ni, are from rougher runs with fewer k-points, on the structure to which parallel spins first relaxed. With the two compared states relaxed and with the full k-points, this state lies 6.8 meV per Ni below parallel spins. The list leaves out further states, from +0.6 up.", "Parallel spins gain 29 meV per Ni by a distortion that changes the crystal's symmetry, to which an opposed order led, and the comparison allows for that."]}}